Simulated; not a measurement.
{"film": "amorphous In–Ga–Zn oxide (In:Ga:Zn = 5:1:3)", "defect": "one added H", "method": "Plane-wave PAW DFT in VASP 6.6.1, with the potentials In_d, Ga_d_GW, Zn, O and H, at 450 eV, in a periodic amorphous cell of about 72 metal atoms, made self-consistent at the one k-point (¼, ¼, ¼). Each run begins with a rough one in PBEsol, which in a charged cell gives a BRMIX warning, as it starts from neutral atoms. Every run is a single point at a structure that r²SCAN relaxed in our DFT code, in a cell that a learned potential had quenched. A defect's structure is a minimum from a search about one site. It needn't be the lowest there, nor its charge the stable one. The cell has one defect for about 100 O, and a uniform background cancels any charge. Its O are matched to the perfect film's by the least movement, which also names any vacant site, and a distance from the defect is from the nearest of that site and its H. r²SCAN and LAK are meta-GGAs, and HSE06 is a screened hybrid. A quadrupole coupling, as NMR sees it, is C_Q = eQV_zz/h, where V_zz is the largest principal value in size of the electric field gradient at the nucleus, with the atoms at rest and no spin. η is that tensor's asymmetry, from 0 to 1, and near 1 the sign of C_Q means little. Q is 2.85783 for ²H, −25.58 for ¹⁷O, 772 for ¹¹⁵In, 107 for ⁷¹Ga and 122 for ⁶⁷Zn, in mb (Pyykkö, Mol. Phys. 116, 1328, 2018), the last good to 8%. The cores are frozen, so their polarisation is left out. The atoms described are any H, any hydroxyl's O, the nearest metal to any H on metal and, where electrons are trapped, the nearby metal or pair of metals whose spheres gain most s electrons in r²SCAN. Beside an H, those must also match the metals that hold the electrons in our DFT code. If that leaves no O or no metal, the most changed one is added, which is that within 4 Å whose 1s level the defect moves most, up or down. In, Ga and Zn count as bonded to O within 2.65, 2.35 and 2.5 Å, and to H within 2.45, 2.2 and 2.25, and H to O within 1.3.", "film's_making": "The film is modelled by 6 cubic, periodic and stoichiometric cells of 168 atoms, with no surface and no hydrogen of their own. A learned potential cooled each from a melt, at 10 K/ps from 1,900 to 700 K, at no pressure. 2 more of this film's cells were dropped for beginning to crystallise. r²SCAN relaxed the cells to zero pressure, though a cube keeps a shear stress of about 1 GPa, and aged them: it put a vacancy (neutral, and +2) or a proton at each O, or a hydride beside each metal atom, relaxed, undid that and relaxed again, and kept any form that was over 0.04 eV lower with no O–O or metal–metal bond. A wider search can still find lower ones. A sputtered or ALD film isn't made so, and its structure may differ.", "known_errors": "Against PySCF's r²SCAN with all electrons in 11 small molecules, the gradients at In, Ga and Zn were on average 10 to 12% too small with the usual potentials, and 2 to 4% with semicore ones, which free the next s and p shells. With either they were about 4% too small at O, and 3% too large at H. In four cells of amorphous InGaZnO₄, semicore potentials raised In's by 10%, Ga's by 9% and Zn's by 4%. No value here is corrected for that. In five defects' cells with the usual potentials, a cutoff of 600 eV or four k-points moved an element's in r²SCAN by under 1% on average. No larger cell was tried, and no second code has repeated a film.", "lab_check": "Against seven measured couplings of Zn, Ga and O in crystalline oxides and hydroxides, r²SCAN's median miss was 20%, which misses our bar of 15%, LAK's 20% and HSE06's 18%. r²SCAN's were 20 to 26% too small at three Ga, 43% at the one Zn, and up to 17% too large at three O. With semicore potentials, which we tried afterwards, its median miss was 18%. We found none at In or H, or in a film.", "series": "Quadrupole couplings: added H atoms in amorphous In–Ga–Zn oxide (In:Ga:Zn = 5:1:3)", "cell": {"name": "cell 3, site 125", "atoms_with_no_defect": "In40 Ga8 Zn24 O96", "side_Å": 12.96, "film's_density_g/cm³": 6.31}, "charge": "+1", "hydrogen_is": "a hydroxyl", "atoms_within_4_Å_of_the_defect_or_described_below,_by_their_numbers_in_this_cell,_xyz_in_Å": "H 168: 0.00 0.00 0.00; O 91: 0.32 0.87 0.38; O 148: -0.24 -1.57 -0.63; Zn 64: 0.12 -0.63 -2.30; Ga 42: -0.29 2.60 -0.31; In 34: -0.37 0.66 2.52; In 20: 2.42 1.23 -0.49; O 160: -2.24 1.02 1.46; O 109: 2.69 -1.10 -0.34; O 136: 1.41 0.93 -2.44; In 24: -0.65 -2.81 1.11; O 125: -1.43 -1.34 2.42; O 88: 1.54 -0.19 2.79; O 90: -1.14 2.39 -1.89; In 27: 1.46 -2.79 -1.13; In 0: -3.08 -0.85 1.11; O 120: -3.23 -0.70 -1.04; O 78: 1.43 3.13 -0.55; In 3: 2.63 -1.56 1.72; In 5: -2.62 0.94 -2.40; O 146: -1.03 0.16 -3.53; O 121: 1.44 -3.25 1.03; O 165: 1.65 -1.79 -3.00; O 98: -1.10 3.59 0.97; O 122: 3.39 1.63 1.29", "nuclei": [{"nucleus": "²H of atom 168", "is": "a hydroxyl's H", "neighbours_(and_how_many_O_each_metal_has)": "nearest O at 1.001 and 1.71 Å; its O has Ga at 1.96 Å (4 O), In at 2.27 Å (6 O), In at 2.30 Å (6 O)", "C_Q_MHz": {"r²SCAN": 0.19, "LAK": 0.188, "HSE06": 0.19}, "η": {"r²SCAN": 0.08, "LAK": 0.08, "HSE06": 0.08}}, {"nucleus": "¹⁷O of atom 91", "is": "a hydroxyl's O", "neighbours_(and_how_many_O_each_metal_has)": "Ga at 1.96 Å (4 O), In at 2.27 Å (6 O), In at 2.30 Å (6 O); H at 1.001 Å", "from_the_defect_Å": 1.0, "in_the_perfect_film": "Ga at 1.89 Å (4 O), Zn at 2.10 Å (4 O), In at 2.24 Å (6 O), In at 2.27 Å (6 O)", "moved_from_there_Å": 0.22, "in_the_perfect_film_in_r²SCAN": {"C_Q_MHz": 2.03, "η": 0.39}, "C_Q_MHz": {"r²SCAN": -4.85, "LAK": -5.11, "HSE06": -4.85}, "η": {"r²SCAN": 0.18, "LAK": 0.14, "HSE06": 0.2}}, {"nucleus": "⁷¹Ga of atom 42", "is": "the most changed metal within 4 Å", "neighbours": "O at 1.80, 1.81, 1.82 and 1.96 Å; nearest metal Ga at 3.02 Å", "from_the_defect_Å": 2.63, "in_the_perfect_film": "O at 1.82, 1.83, 1.83 and 1.89 Å; nearest metal In at 3.00 Å", "moved_from_there_Å": 0.04, "in_the_perfect_film_in_r²SCAN": {"C_Q_MHz": 13.9, "η": 0.05}, "C_Q_MHz": {"r²SCAN": 26.1, "LAK": 26.4, "HSE06": 27.1}, "η": {"r²SCAN": 0.24, "LAK": 0.24, "HSE06": 0.24}}], "other_atoms_within_4_Å": {"columns": "the atom (and its neighbours), its distance from the defect in Å, C_Q in MHz in the perfect film in r²SCAN, the same here in r²SCAN, LAK and HSE06, and η here in r²SCAN", "rows": ["O 148 (In2Zn) 1.71 3.32 4.46 4.17 4.69 0.94", "Zn 64 (4 O) 2.39 34.0 25.1 25.6 25.7 0.92", "In 34 (6 O) 2.64 208 174 170 182 0.60", "In 20 (6 O) 2.76 241 265 262 280 0.34", "O 160 (In2Ga) 2.86 5.48 5.27 4.86 5.55 0.34", "O 109 (In4) 2.92 0.67 -0.79 -0.77 -0.78 0.58", "O 136 (In3Zn) 2.97 2.82 2.25 2.12 2.41 0.39", "In 24 (5 O) 3.09 173 217 213 229 0.54", "O 125 (In4) 3.11 -2.89 -2.85 -2.72 -2.94 0.25", "O 88 (In3) 3.19 4.56 4.47 4.08 4.72 0.36", "O 90 (In2Ga) 3.26 3.52 4.36 4.09 4.53 0.30", "In 27 (6 O) 3.35 -196 -179 -177 -190 0.86", "In 0 (5 O) 3.39 -163 -165 -164 -176 0.91", "O 120 (In4) 3.46 2.30 2.50 2.34 2.65 0.62", "O 78 (In2Ga) 3.48 4.15 4.45 4.03 4.73 0.22", "In 3 (5 O) 3.51 -177 -166 -164 -176 0.44", "In 5 (6 O) 3.68 151 118 116 126 0.93", "O 146 (In2Zn2) 3.68 -3.06 1.74 1.65 -1.74 0.99", "O 121 (In4) 3.70 0.52 -0.53 -0.52 -0.54 0.76", "O 165 (In3Zn, was In3) 3.87 4.39 -2.61 -2.45 -2.75 0.93", "O 98 (Ga2Zn) 3.88 4.42 4.48 4.16 4.67 0.52", "O 122 (In3) 3.97 4.85 4.88 4.45 5.20 0.35"]}, "run_times": ["r²SCAN ground state, with core levels and field gradients, in VASP, 2 runs (168 to 169 atoms): 543 to 821 s each on 16 vCPUs (AMD EPYC, Intel Xeon).", "LAK ground state, with core levels and field gradients, in VASP (169 atoms): 689 s on 16 vCPUs (AMD EPYC).", "HSE06 ground state, with core levels and field gradients, in VASP (169 atoms): 3,064 s on 16 vCPUs (AMD EPYC)."]}